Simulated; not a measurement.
{"formula": "ZnSO4", "space_group": "Cmcm", "property": "electronic permittivity and Born charges", "method": {"name": "HSE06 perturbation theory, with the ions held, on the structure from r²SCAN", "program": "dft", "known_error": "In our tests of HSE06 on 19 crystals without moments, the electronic permittivity was typically 2% from the measured one, and at worst 35% too low."}, "notes": ["The indices and the reflectance, at normal incidence, hold well below the gap and above the vibrations, and the polarisability is by Clausius and Mossotti's relation. A single permittivity is a mean over directions, and the single index and the reflectance follow from the mean electronic permittivity. The principal indices are listed lowest first, and the birefringence is their spread.", "Tensors have x along a and y in the plane of a and b, and a Born tensor is that of the atom at its site's listed position, with a row for each direction of the field. An element's sites are numbered in the structure's order.", "The structure's stability wasn't tested in HSE06.", "The remaining notes are on the crystal's structure and ground state.", "The gap in r²SCAN is typically 20 to 30% too narrow, by our tests."], "structure": {"cell": {"a": 5.22, "b": 7.867, "c": 6.483}, "sites": [["Zn", "4a", 0, 0, 0], ["S", "4c", 0, 0.3501, 0.25], ["O", "8f", 0, 0.2488, 0.0612], ["O", "8g", 0.2328, 0.4621, 0.25]], "relaxed_in": "r²SCAN", "starting_structure": "a calculated one from the Alexandria database"}, "values": {"electronic_permittivity": 2.8, "refractive_index": 1.67, "principal_refractive_indices": [1.66, 1.676, 1.684], "birefringence": 0.025, "reflectance_below_the_gap": 0.063, "electronic_polarisability_Å3_per_formula_unit": 5.96, "electronic_permittivity_tensor": [[2.84, 0, 0], [0, 2.81, 0], [0, 0, 2.75]], "born_charges_e": [{"site": "Zn", "mean": 2.56, "tensor": [[2.56, 0, 0], [0, 2.6, -0.37], [0, 0.35, 2.5]]}, {"site": "S", "mean": 3.86, "tensor": [[4.18, 0, 0], [0, 3.87, 0], [0, 0, 3.53]]}, {"site": "O1", "mean": -1.49, "tensor": [[-0.96, 0, 0], [0, -1.82, -0.72], [0, -0.71, -1.7]]}, {"site": "O2", "mean": -1.71, "tensor": [[-2.41, -0.84, 0], [-0.84, -1.42, 0], [0, 0, -1.32]]}]}, "measured": ["Measured on ZnSO4 (zinkosite, Pnma): refractive index 1.669 (at 589 nm).", "Measured on ZnSO4 (zinkosite, Pnma): refractive index 1.7 (at 589 nm).", "Measured on ZnSO4 (Pnma): refractive index 1.658 (298 K)."], "ground_state": {"method": "r²SCAN", "program": "dft", "energy_above_hull_meV_per_atom": 0, "magnetic_order": "none"}, "run_times": {"this_property": ["HSE06 single point (12 atoms, 3×3×3 k-mesh): 8 s on 16 vCPUs (Intel Xeon).", "HSE06 DFPT permittivity and Born charges with their ground state (12 atoms, 3×3×3 k-mesh, further k-points of its own for the field's response): 31 s on 16 vCPUs (Intel Xeon).", "Together these used 10 vCPU-minutes."]}}